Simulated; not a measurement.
{"formula": "La2PtAl6", "space_group": "P-3m1", "property": "electric field gradients and quadrupole couplings", "method": {"name": "r²SCAN", "program": "dft", "known_error": "These runs use's own PAW data, which differ from the ground state's."}, "notes": ["The gradients are for atoms at rest. Vzz is the tensor's principal value of largest size. A coupling is the size of eQVzz/h, for the isotope's tabulated quadrupole moment Q (Stone, IAEA, INDC(NDS)-0833, 2021).", "Spin–orbit coupling is left out, which can move the gradients at and beside Pt. In our tests it moved some heavy elements' by next to nothing, and Bi's in Bi₂Se₃ by over half.", "We haven't compared a gradient at Pt with measurement, so the known error doesn't cover it."], "caution": "Some of these results are doubtful; see the notes after them.", "structure": {"cell": {"a": 6.112, "c": 5.732}, "sites": [["La", "2d", "1/3", "2/3", 0.1792], ["Pt", "1a", 0, 0, 0], ["Al", "6i", 0.169, 0.831, 0.6825]], "relaxed_in": "r²SCAN", "starting_structure": "a calculated one from the Alexandria database"}, "values": {"sites": {"La": {"Vzz_1e21_V_per_m2": 3.66, "asymmetry": 0.0, "isotope": "139La", "quadrupole_coupling_size_MHz": 18.2, "highest_NQR_line_MHz": 3.91}, "Pt": {"Vzz_1e21_V_per_m2": -3.45, "asymmetry": 0.0, "Vzz_axis": "along c"}, "Al": {"Vzz_1e21_V_per_m2": -1.89, "asymmetry": 0.5, "isotope": "27Al", "quadrupole_coupling_size_MHz": 6.71, "highest_NQR_line_MHz": 1.93}}}, "ground_state": {"method": "r²SCAN", "program": "dft", "energy_above_hull_meV_per_atom": 106, "magnetic_order": "none"}, "notes_on_the_results": {"notes": ["By Löwdin's projections in the DFT code, Pt's d orbitals hold 9.01 electrons, and dxy + dx²−y² − (dxz + dyz)/2 − dz² is +0.04, with z along the axis of Vzz. These counts move charge from anions to cations, so they compare only between sites with like neighbours, and to about 0.03 electron. A positive imbalance makes Vzz more positive, but uneven p orbitals, which aren't counted, often outweigh it.", "The gradient at Pt is what is left of large parts that cancel.", "At La and Al, a coarser mesh of k-points may change the gradient by up to a quarter, or by 0.04 × 10²¹ V/m² where it is small."]}, "run_times": {"this_property": ["r²SCAN single point with electric field gradients (9 atoms, 2,688 k-points): 1.9 min on 4 vCPUs (Intel Xeon).", "r²SCAN single point with electric field gradients on a coarser k-mesh as a check (9 atoms, 1,188 k-points): 81 s on 4 vCPUs (Intel Xeon).", "r²SCAN single point (9 atoms, 576 k-points): 11 s on 4 vCPUs (AMD EPYC).", "Together these used 14 vCPU-minutes."]}}